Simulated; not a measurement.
{"series": "Core levels of the products of the adsorption of HCOOH on amorphous SiO₂", "what_changes": "how the surface is ended", "about": "These values are gathered from the members' own records, and the series may have further members that aren't given here. A pair of members is compared in the methods that have both. The methods disagree on it if two put it in opposite orders, each by more than any stated margin, and it's otherwise too close to tell if one is within that margin. Signs are counted likewise. A percentage is null where the mean size is within the margin. Agreement between methods doesn't show that they're right.", "quantities": [{"quantity": "O 1s binding energy from the clean face's vacuum level, in eV", "methods_and_checks": ["Plane-wave PAW DFT in VASP 6.6.1, as the difference of total energies with and without a core hole, corrected on a surface for the hole's periodic images. Each functional takes the same structure, which r²SCAN+rVV10 in our DFT code relaxed, mostly from a learned potential's proposal. Each element's binding energies are tied to one measured line, so the functionals' agreement on their size shows little, and it's their changes between members that test them. The runs have a frozen core, and on our test molecules r²SCAN's 2p shifts of Al, Si, P and S were on average 6 to 7% larger than all-electron PySCF's, by up to 0.6 eV, and some metals' were off by as large a share or more. A small shift whose initial- and final-state parts nearly cancel can be off by a larger one. A member with unlike atoms of an element gives the sort that its note names. Unless the quantity names an element, that atom can be of another element from one member to the next, as the one that binds comes first. Outside metals each face has its own zero, its vacuum level, so a change of binding energy between faces includes that of their potentials, and spectra wouldn't show it as it stands. Members can differ in their site and coverage, and their own records have the known errors."], "members": [{"member": "amorphous SiO₂ with 4.1 Si–CH₃ per nm²", "note": "1s of O in CH2O2, bonded to C, and to Si of the surface; its sort is unchecked against measurements", "r²SCAN": 537.4, "HSE06": 537.4, "PBEsol": 537.44}, {"member": "amorphous SiO₂ with 2.1 OSiMe₃ and 2.1 OH per nm²", "note": "1s of O in CH2O2, bonded to C, and to Si of the surface; its sort is unchecked against measurements", "r²SCAN": 536.65, "HSE06": 536.62, "PBEsol": 536.68}, {"member": "dried amorphous SiO₂, with strained, exposed Si and 1.4 free OH per nm²", "note": "1s of O in CHO2, bonded to C, and to Si of the surface; its sort is unchecked against measurements", "r²SCAN": 539.68, "HSE06": 539.68, "PBEsol": 539.68}], "agreement": {"margin": 0.1, "all methods": {"on_each_member's_sign": {"agree": 3, "disagree": 0}, "on_each_pair's_order": {"agree": 3, "disagree": 0}}, "HSE06 against r²SCAN": {"on_each_member's_sign": {"agree": 3, "disagree": 0}, "on_each_pair's_order": {"agree": 3, "disagree": 0}, "mean_difference": -0.01, "mean_absolute_difference_as_percent_of_the_mean_size": 0.0, "mean_absolute_difference_in_changes_between_members_as_percent_of_their_mean_size": 1.0}, "PBEsol against r²SCAN": {"on_each_member's_sign": {"agree": 3, "disagree": 0}, "on_each_pair's_order": {"agree": 3, "disagree": 0}, "mean_difference": 0.0233, "mean_absolute_difference_as_percent_of_the_mean_size": 0.0, "mean_absolute_difference_in_changes_between_members_as_percent_of_their_mean_size": 1.3}}}, {"quantity": "shift from free HCOOH's O bonded to C, in eV", "methods_and_checks": ["Plane-wave PAW DFT in VASP 6.6.1, as the difference of total energies with and without a core hole, corrected on a surface for the hole's periodic images. Each functional takes the same structure, which r²SCAN+rVV10 in our DFT code relaxed, mostly from a learned potential's proposal. Each element's binding energies are tied to one measured line, so the functionals' agreement on their size shows little, and it's their changes between members that test them. The runs have a frozen core, and on our test molecules r²SCAN's 2p shifts of Al, Si, P and S were on average 6 to 7% larger than all-electron PySCF's, by up to 0.6 eV, and some metals' were off by as large a share or more. A small shift whose initial- and final-state parts nearly cancel can be off by a larger one. A member with unlike atoms of an element gives the sort that its note names. Unless the quantity names an element, that atom can be of another element from one member to the next, as the one that binds comes first. Outside metals each face has its own zero, its vacuum level, so a change of binding energy between faces includes that of their potentials, and spectra wouldn't show it as it stands. Members can differ in their site and coverage, and their own records have the known errors."], "members": [{"member": "amorphous SiO₂ with 4.1 Si–CH₃ per nm²", "note": "1s of O in CH2O2, bonded to C, and to Si of the surface; counted from free HCOOH's O bonded to C; its sort is unchecked against measurements", "PBEsol": -1.53}, {"member": "amorphous SiO₂ with 2.1 OSiMe₃ and 2.1 OH per nm²", "note": "1s of O in CH2O2, bonded to C, and to Si of the surface; counted from free HCOOH's O bonded to C; its sort is unchecked against measurements", "HSE06": -2.25, "PBEsol": -2.28}, {"member": "dried amorphous SiO₂, with strained, exposed Si and 1.4 free OH per nm²", "note": "1s of O in CHO2, bonded to C, and to Si of the surface; counted from free HCOOH's O bonded to C; its sort is unchecked against measurements", "HSE06": 0.81, "PBEsol": 0.72}]}, {"quantity": "C 1s binding energy from the clean face's vacuum level, in eV", "methods_and_checks": ["Plane-wave PAW DFT in VASP 6.6.1, as the difference of total energies with and without a core hole, corrected on a surface for the hole's periodic images. Each functional takes the same structure, which r²SCAN+rVV10 in our DFT code relaxed, mostly from a learned potential's proposal. Each element's binding energies are tied to one measured line, so the functionals' agreement on their size shows little, and it's their changes between members that test them. The runs have a frozen core, and on our test molecules r²SCAN's 2p shifts of Al, Si, P and S were on average 6 to 7% larger than all-electron PySCF's, by up to 0.6 eV, and some metals' were off by as large a share or more. A small shift whose initial- and final-state parts nearly cancel can be off by a larger one. A member with unlike atoms of an element gives the sort that its note names. Unless the quantity names an element, that atom can be of another element from one member to the next, as the one that binds comes first. Outside metals each face has its own zero, its vacuum level, so a change of binding energy between faces includes that of their potentials, and spectra wouldn't show it as it stands. Members can differ in their site and coverage, and their own records have the known errors."], "members": [{"member": "amorphous SiO₂ with 4.1 Si–CH₃ per nm²", "note": "1s of C in CH2O2, bonded to H and 2 O, and to C of the surface; its sort is unchecked against measurements", "r²SCAN": 293.25, "HSE06": 293.33, "PBEsol": 293.16}, {"member": "amorphous SiO₂ with 2.1 OSiMe₃ and 2.1 OH per nm²", "note": "1s of C in CH2O2, bonded to H and 2 O, and to C of the surface; its sort is unchecked against measurements", "r²SCAN": 292.65, "HSE06": 292.72, "PBEsol": 292.56}, {"member": "dried amorphous SiO₂, with strained, exposed Si and 1.4 free OH per nm²", "note": "1s of C in CHO2, bonded to H and 2 O; its own record has a doubt; its sort is unchecked against measurements. Its energy was slow to settle, probably as electrons drifted into a level that the hole pulls down, so every functional's value may include some or all of that transfer.", "HSE06": 295.8, "PBEsol": 295.33}]}, {"quantity": "shift from free HCOOH's C bonded to H and 2 O, in eV", "methods_and_checks": ["Plane-wave PAW DFT in VASP 6.6.1, as the difference of total energies with and without a core hole, corrected on a surface for the hole's periodic images. Each functional takes the same structure, which r²SCAN+rVV10 in our DFT code relaxed, mostly from a learned potential's proposal. Each element's binding energies are tied to one measured line, so the functionals' agreement on their size shows little, and it's their changes between members that test them. The runs have a frozen core, and on our test molecules r²SCAN's 2p shifts of Al, Si, P and S were on average 6 to 7% larger than all-electron PySCF's, by up to 0.6 eV, and some metals' were off by as large a share or more. A small shift whose initial- and final-state parts nearly cancel can be off by a larger one. A member with unlike atoms of an element gives the sort that its note names. Unless the quantity names an element, that atom can be of another element from one member to the next, as the one that binds comes first. Outside metals each face has its own zero, its vacuum level, so a change of binding energy between faces includes that of their potentials, and spectra wouldn't show it as it stands. Members can differ in their site and coverage, and their own records have the known errors."], "members": [{"member": "amorphous SiO₂ with 4.1 Si–CH₃ per nm²", "note": "1s of C in CH2O2, bonded to H and 2 O, and to C of the surface; counted from free HCOOH's C bonded to H and 2 O; its sort is unchecked against measurements", "r²SCAN": -2.47, "HSE06": -2.58, "PBEsol": -2.43}, {"member": "amorphous SiO₂ with 2.1 OSiMe₃ and 2.1 OH per nm²", "note": "1s of C in CH2O2, bonded to H and 2 O, and to C of the surface; counted from free HCOOH's C bonded to H and 2 O; its sort is unchecked against measurements", "r²SCAN": -3.08, "HSE06": -3.19, "PBEsol": -3.03}, {"member": "dried amorphous SiO₂, with strained, exposed Si and 1.4 free OH per nm²", "note": "1s of C in CHO2, bonded to H and 2 O; counted from free HCOOH's C bonded to H and 2 O; its own record has a doubt; its sort is unchecked against measurements. Its energy was slow to settle, probably as electrons drifted into a level that the hole pulls down, so every functional's value may include some or all of that transfer.", "HSE06": -0.12, "PBEsol": -0.26}]}, {"quantity": "shift from free HCOOH's O bonded to H and C, in eV", "methods_and_checks": ["Plane-wave PAW DFT in VASP 6.6.1, as the difference of total energies with and without a core hole, corrected on a surface for the hole's periodic images. Each functional takes the same structure, which r²SCAN+rVV10 in our DFT code relaxed, mostly from a learned potential's proposal. Each element's binding energies are tied to one measured line, so the functionals' agreement on their size shows little, and it's their changes between members that test them. The runs have a frozen core, and on our test molecules r²SCAN's 2p shifts of Al, Si, P and S were on average 6 to 7% larger than all-electron PySCF's, by up to 0.6 eV, and some metals' were off by as large a share or more. A small shift whose initial- and final-state parts nearly cancel can be off by a larger one. A member with unlike atoms of an element gives the sort that its note names. Unless the quantity names an element, that atom can be of another element from one member to the next, as the one that binds comes first. Outside metals each face has its own zero, its vacuum level, so a change of binding energy between faces includes that of their potentials, and spectra wouldn't show it as it stands. Members can differ in their site and coverage, and their own records have the known errors."], "members": [{"member": "amorphous SiO₂ with 4.1 Si–CH₃ per nm²", "note": "1s of O in CH2O2, bonded to H and C; counted from free HCOOH's O bonded to H and C; its sort is unchecked against measurements", "r²SCAN": -2.56, "HSE06": -2.58, "PBEsol": -2.62}, {"member": "amorphous SiO₂ with 2.1 OSiMe₃ and 2.1 OH per nm²", "note": "1s of O in CH2O2, bonded to H and C; counted from free HCOOH's O bonded to H and C; its sort is unchecked against measurements", "r²SCAN": -3.36, "HSE06": -3.36, "PBEsol": -3.39}], "agreement": {"margin": 0.1, "all methods": {"on_each_member's_sign": {"agree": 2, "disagree": 0}, "on_each_pair's_order": {"agree": 1, "disagree": 0}}, "HSE06 against r²SCAN": {"on_each_member's_sign": {"agree": 2, "disagree": 0}, "on_each_pair's_order": {"agree": 1, "disagree": 0}, "mean_difference": -0.01, "mean_absolute_difference_as_percent_of_the_mean_size": 0.3, "mean_absolute_difference_in_changes_between_members_as_percent_of_their_mean_size": 2.5}, "PBEsol against r²SCAN": {"on_each_member's_sign": {"agree": 2, "disagree": 0}, "on_each_pair's_order": {"agree": 1, "disagree": 0}, "mean_difference": -0.045, "mean_absolute_difference_as_percent_of_the_mean_size": 1.5, "mean_absolute_difference_in_changes_between_members_as_percent_of_their_mean_size": 3.7}}}, {"quantity": "shift from the substrate's own line, of a surface atom that the species has changed, in eV", "methods_and_checks": ["Plane-wave PAW DFT in VASP 6.6.1, as the difference of total energies with and without a core hole, corrected on a surface for the hole's periodic images. Each functional takes the same structure, which r²SCAN+rVV10 in our DFT code relaxed, mostly from a learned potential's proposal. Each element's binding energies are tied to one measured line, so the functionals' agreement on their size shows little, and it's their changes between members that test them. The runs have a frozen core, and on our test molecules r²SCAN's 2p shifts of Al, Si, P and S were on average 6 to 7% larger than all-electron PySCF's, by up to 0.6 eV, and some metals' were off by as large a share or more. A small shift whose initial- and final-state parts nearly cancel can be off by a larger one. A member with unlike atoms of an element gives the sort that its note names. Unless the quantity names an element, that atom can be of another element from one member to the next, as the one that binds comes first. Outside metals each face has its own zero, its vacuum level, so a change of binding energy between faces includes that of their potentials, and spectra wouldn't show it as it stands. Members can differ in their site and coverage, and their own records have the known errors."], "members": [{"member": "amorphous SiO₂ with 4.1 Si–CH₃ per nm²", "note": "2p3/2 of surface Si bonded to 3 O, and to O of the species; its sort is unchecked against measurements", "r²SCAN": -0.09, "HSE06": -0.07, "PBEsol": -0.09}, {"member": "amorphous SiO₂ with 2.1 OSiMe₃ and 2.1 OH per nm²", "note": "2p3/2 of surface Si bonded to O and 2 C, and to O of the species; its sort is unchecked against measurements", "r²SCAN": -2.11, "HSE06": -2.13, "PBEsol": -1.98}, {"member": "dried amorphous SiO₂, with strained, exposed Si and 1.4 free OH per nm²", "note": "2p3/2 of surface Si bonded to 3 O, and to O of the species; its sort is unchecked against measurements", "r²SCAN": 0.53, "HSE06": 0.55, "PBEsol": 0.52}], "agreement": {"margin": 0.1, "all methods": {"on_each_member's_sign": {"agree": 2, "disagree": 0, "too_close_to_tell": 1}, "on_each_pair's_order": {"agree": 3, "disagree": 0}}, "HSE06 against r²SCAN": {"on_each_member's_sign": {"agree": 2, "disagree": 0, "too_close_to_tell": 1}, "on_each_pair's_order": {"agree": 3, "disagree": 0}, "mean_difference": 0.00667, "mean_absolute_difference_as_percent_of_the_mean_size": 2.2, "mean_absolute_difference_in_changes_between_members_as_percent_of_their_mean_size": 1.5}, "PBEsol against r²SCAN": {"on_each_member's_sign": {"agree": 2, "disagree": 0, "too_close_to_tell": 1}, "on_each_pair's_order": {"agree": 3, "disagree": 0}, "mean_difference": 0.04, "mean_absolute_difference_as_percent_of_the_mean_size": 5.1, "mean_absolute_difference_in_changes_between_members_as_percent_of_their_mean_size": 5.3}}}]}